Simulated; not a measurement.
{"formula": "CdInPS", "space_group": "R3m", "property": "point defect", "of": {"defect": "S on P's site"}, "method": {"name": "HSE06 supercell at one k-point, with the atoms held where r²SCAN+rVV10 left them after a search in PBEsol, and corrected for its size", "program": "VASP 6.6.1, with our DFT code for the band gap and the permittivities, and pydefect 0.10.1 for the correction"}, "notes": ["Charges from +1 to −1 were calculated, in a supercell of 48 atoms whose images lie 11.0 Å apart. There, at one mean-value k-point, away from Γ, VASP relaxed eleven defect structures with PBEsol, and then, with r²SCAN+rVV10, the best at each charge that the defect held. A relaxation stops, often at its first step in the second functional, once it is predicted to gain under 4 meV more in the first or 8 meV in the second, and that gain is counted. One that runs out of steps may have up to 50 meV left. The size correction (after Kumagai and Oba) uses a static permittivity of 10.6 to 10.8 by axis.", "Only the nearest neighbours are listed, so longer bonds may be left out.", "A shallow level's depth isn't the hybrid's own, since the model takes its mass and permittivity from the study in r²SCAN.", "The remaining notes are on the crystal's structure and ground state.", "The gap in r²SCAN+rVV10 is typically 20 to 30% too narrow, by our tests."], "caution": "Some of these results are doubtful; see the notes after them.", "structure": {"cell": {"a": 4.148, "c": 20.371}, "sites": [["Cd", "3a", 0, 0, 0], ["In", "3a", 0, 0, 0.4966], ["P", "3a", 0, 0, 0.1242], ["S", "3a", 0, 0, 0.6208]], "relaxed_in": "r²SCAN+rVV10", "starting_structure": "a calculated one, made by putting other elements into a structure from the Materials Project or the Crystallography Open Database and relaxing it with the learned potential PET-OMat"}, "values": {"host_band_gap_eV": 1.58, "stable_charges": [1, 0], "transition_levels": [{"charges": "+1/0", "above_valence_band_eV": 1.56, "below_conduction_band_eV": 0.01, "kind": "shallow donor"}]}, "ground_state": {"method": "r²SCAN+rVV10", "program": "our DFT code", "energy_above_hull_meV_per_atom": 12, "magnetic_order": "none"}, "notes_on_the_results": {"notes": ["VASP then ran HSE06 on two of the defect's structures and on the perfect cell, with the atoms held. Those are the states that were stable in r²SCAN or might become so, and the hybrid hasn't tested any other charge. The valence-band top is the perfect cell's highest level, moved by r²SCAN's step from its k-point to the true top, and the gap of 1.6 eV is HSE06's by our DFT code.", "As the Fermi level rises through the gap, the defect's charge goes from +1 to 0. (+1/0) is shallow: no deeper state of its electron was found, and a hydrogen-like model with a calculated band mass of 0.13 free-electron masses binds it by roughly 0.015 eV. No negative state was found to be stable in the gap.", "Counting from the valence-band top, the study from r²SCAN+rVV10's energies, in the same gap, has (+1/0) shallow, about 0.015 eV from the conduction-band bottom by a hydrogen-like model.", "At a charge of +1, it has 3 In at 2.59 Å and 1 Cd at 2.63 Å, where P had 3 In at 2.52 Å and 1 Cd at 2.53 Å.", "In HSE06 some of the charge is in a band at a charge of 0, so that state is left out.", "At a charge of −1 the extra electrons spread widely from each of the search's usual starting structures that settled in PBEsol, whose conduction band lies too low. So four distorted starting structures were relaxed again at a k-point where that band lies 0.53 eV higher. The lowest structure that kept those electrons localised was relaxed in r²SCAN+rVV10 at the usual k-point, and kept them there too.", "These further numbers aren't settled. A state at a charge of 0 isn't counted, since some of the charge is in a band. If it is counted, then by HSE06's own states, at +1 and 0, (+1/0) lies 0.59 eV inside the conduction band. The energy of so spread an electron depends on the cell. At its one k-point, the perfect crystal's lowest empty level lies 0.97 eV above the conduction-band bottom, and the electron gains up to 0.11 eV by exchange with itself."], "on_the_method": {"known_error": "This sort of defect wasn't checked systematically, but donors' levels deeper than 0.1 eV were 0.3 eV from measured ones on average, and anion vacancies' 0.5 eV."}}, "run_times": {"this_property": ["Our DFT code, r²SCAN single point, 2 runs (4 atoms): 5 s (108 k-points) and 9 s (392 k-points) on 4 vCPUs (AMD EPYC).", "Our DFT code, r²SCAN single point with band energies, 2 runs (4 atoms, 108 k-points): 5 s (bands at 3 k-points) and 8 s (bands at 68 k-points) on 4 vCPUs (AMD EPYC).", "Our DFT code, HSE06 single point (4 atoms, 196 k-points): 12 s on 16 vCPUs (AMD EPYC).", "Our DFT code, r²SCAN single point with band energies (4 atoms, 196 k-points, bands at 4 k-points): 5 s on 4 vCPUs (AMD EPYC 9R45).", "Our DFT code, r²SCAN DFPT Γ-point phonons, permittivity and Born charges with their ground state (4 atoms, 256 k-points, 864-point k-mesh for the density and further k-points of its own for the field's response): 62 s on 4 vCPUs (Intel Xeon 6975P-C).", "pydefect, finite-size charge corrections, 12 runs: 2 to 3 s each on 4 vCPUs (AMD EPYC), summing to 34 s.", "Its runs, timed or not, include those on the perfect crystal, and the semilocal search for the defect's structures."]}}